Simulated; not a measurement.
{"formula": "SrGaF6", "space_group": "Fm-3m", "property": "plasma frequency and Fermi velocity", "method": {"name": "r²SCAN", "program": "The DFT code and BoltzTraP2 26.3.1", "known_error": "In our tests on 28 metals, its plasma frequencies missed the measured ones by 13% in the median and were mostly too high, most of all in the magnets Fe and FeSn, at 1.7 and 2.6 times the measured."}, "notes": ["BoltzTraP2 interpolated the bands from 328 irreducible k-points. The sums over the Fermi surface are at 300 K, without spin–orbit coupling. The plasma frequency is Drude's, unscreened. All electrons are taken to have one mean free path λ, which isn't calculated. Correlations that make electrons heavier are left out.", "These are the figures of the magnetic order that is given, and can change much with that order.", "The remaining notes are on the crystal's structure and ground state.", "r²SCAN can give a metal moments that are too large, or that the real one lacks, and can choose the wrong order."], "caution": "The crystal's structure or ground state is in some doubt; see the notes after the results.", "structure": {"cell": {"a": 8.581}, "sites": [["Sr", "4a", 0, 0, 0], ["Ga", "4b", 0.5, 0.5, 0.5], ["F", "24e", 0.281, 0, 0]], "relaxed_in": "r²SCAN", "starting_structure": "a calculated one from the Alexandria database"}, "values": {"plasma_frequency_eV": 0.87, "rms_fermi_velocity_1e5_m_per_s": 0.6, "resistivity_times_mean_free_path_1e-16_ohm_m2": 40.9, "spin_polarisation_of_current_percent": -100}, "ground_state": {"method": "r²SCAN", "program": "dft", "energy_above_hull_meV_per_atom": 187, "magnetic_order": "ferromagnetic", "kind_of_order_is_decided_in_this_method": false}, "notes_on_the_results": {"notes": ["The mean plasma frequency is 0.00 eV for the majority spin and 0.87 eV for the minority spin, which add in squares. In these sums the two spins have 0.00 and 1.62 states per eV and atom. With one relaxation time, the current's spin polarisation is 100%, in favour of the minority spin.", "The remaining notes are on the crystal's structure and ground state.", "The magnetic order is undecided, since the lowest states are too close to rank with confidence.", "The crystal's carriers and moments are those of holes in its anions' p bands. A functional without exact exchange spreads such holes too far, and so can a hybrid on the same symmetric structure. A real crystal would probably trap them, on single anions or in bonds between two, and not be a magnetic metal."]}, "run_times": {"this_property": ["r²SCAN single point with band energies, 2 runs (8 atoms, 8×8×8 k-mesh, spin-polarised): 14 s (bands at 29 k-points) and 17 s (bands at 56 k-points) on 4 vCPUs (AMD EPYC).", "r²SCAN single point with band energies, 5 runs (8 atoms, 8×8×8 k-mesh, spin-polarised): from 10 s (bands at 120 k-points) to 15 s (bands at 320 k-points) on 16 vCPUs, summing to 61 s.", "BoltzTraP2, band interpolation and Boltzmann transport, 4 runs (8 atoms, 9 bands): from 5 s (29 irreducible k-points) to 8 s (328 irreducible k-points) on 4 vCPUs (Intel Xeon), summing to 24 s.", "Together these used 20 vCPU-minutes."]}}